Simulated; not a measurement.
{"material": "amorphous As₈Se₉₂", "family": "infrared chalcogenide glasses", "design": {"base": "Se", "second": "As", "second_percent": 8, "third": null, "third_percent": 0, "fourth": null, "fourth_percent": 0}, "nominal_atomic_percent": {"As": 8.0, "Se": 92.0}, "method": "A learned potential (a NEP) cooled 6 melts of about 100 atoms (starting temperature 1200 K) at 0.7 K/ps, under 0.3 GPa, and another, PET-MAD, annealed them. r²SCAN+rVV10 then relaxed each glass's atoms and volume at 0 K. The melts were cooled under a load, which was chosen to bring six trial glasses near their measured densities. So fast a quench leaves more disorder than a real glass has, and the composition may really crystallise or unmix. VASP then calculated the cells in r²SCAN+rVV10 at one k-point, without spin. A learned potential proposes how the ions follow a strain or a field, and directions in which it slides are pinned. That can leave one cell's modulus a fifth too high. The moduli are Voigt's averages, an upper bound. Neighbours are counted within 0.4 Å of the sum of their covalent radii but not across four-membered rings, and their means are over the atoms. The mean bond length averages each kind of bond's median. The formation energy is from the elements' crystals and molecules, with no correction. The electrons' responses are plain r²SCAN's. The spectrum is of independent electrons on a finer mesh, with the empty bands raised by HSE06's shift. Tauc's line is fitted where α is 100,000 to 400,000 per cm. The index is at 1550 nm, from that spectrum alone. The index leaves out the defects' absorption, below the Tauc gap or under 0.25 eV in r²SCAN. A nearly gapless cell's index can be a fifth from the others'.", "check_against_measurements": {"summary": "Against measurements on chalcogenide films and glasses, this method's mean error, and its root-mean-square error in a change, were: density 3% low and 4% (32 cases, and 1 with no value); Young's modulus 14% low and 20% (32 cases); index 7% high and 11% (18 cases); dielectric constant κ 4% high and 24% (8 cases, and 2 with no value); Tauc gap 22% low and 29% (27 cases). Over amorphous materials of all sorts, they were 1% high and 2% for 50 bond lengths, and 1% high and 13% for 53 coordination numbers. Between like materials the Tauc gap did no better than predicting no change. There were too few cases to judge dielectric constant κ. No formation energy or thermal conductivity was compared.", "properties": {"density": {"bar": "met", "least_change_taken_as_resolved": "10%"}, "Young's modulus": {"bar": "missed, with an error in a change of 20%, against a bar of 13% and 44% for predicting no change", "least_change_taken_as_resolved": "22%"}, "refractive index": {"bar": "missed, with an error in a change of 11%, against a bar of 3.5% and 22% for predicting no change", "least_change_taken_as_resolved": "13%"}, "mean bond length": {"bar": "missed, with an error in a change of 2.7% among films, against a bar of 2% and 22% for predicting no change", "least_change_taken_as_resolved": "4%"}, "mean coordination number": {"bar": "missed, with an error in a change of 13% (15% among films), against a bar of 10% and 69% for predicting no change", "least_change_taken_as_resolved": "17%"}}, "failed": {"Tauc gap, between like materials": "an error in a change of 29%, against a bar of 9% and 24% for predicting no change"}}, "remarks": ["Tauc's line is fitted to the cells' mean r²SCAN spectrum of independent electrons, raised by that much, where α is 100,000 to 400,000 cm⁻¹."], "density_g_per_cm3": {"mean": 4.208, "standard_error": 0.032, "cells": 6}, "youngs_modulus_gpa": {"mean": 11.458, "standard_error": 0.806, "cells": 6}, "refractive_index": {"mean": 2.651, "standard_error": 0.018, "cells": 4}, "static_dielectric_constant": {"mean": 9.145, "standard_error": 0.67, "cells": 4}, "tauc_gap_ev": {"mean": 1.482, "standard_error": 0.031, "cells": 4}, "mean_coordination": {"mean": 2.08, "standard_error": 0.005, "cells": 6}, "mean_bond_length_angstrom": {"mean": 2.371, "standard_error": 0.002, "cells": 6}, "formation_energy_ev_per_atom": {"mean": 0.068, "standard_error": 0.002, "cells": 6}, "neighbours": {"As": {"Se": {"number": 3.021, "median_distance_angstrom": 2.423}}, "Se": {"As": {"number": 0.263, "median_distance_angstrom": 2.423}, "Se": {"number": 1.736, "median_distance_angstrom": 2.355}}}, "spectrum": {"note": "Near and below the gap it includes the defect states that so fast a quench leaves.", "photon_energy_ev": [0.5, 1.0, 1.5, 2.0, 2.5, 3.0, 3.5, 4.0, 4.5], "epsilon_2": [0.0, 0.0, 0.094, 1.493, 4.83, 6.735, 7.799, 8.262, 7.792]}, "notes_on_the_results": {"remarks": ["HSE06's highest filled and lowest empty levels at Γ, which may be a defect's, lie 1.63, 1.39, 1.90, 1.74 eV apart in the cells. It puts the six levels on each side of the gap 0.58 eV further apart, on average, than r²SCAN does.", "The cells' own indices are 2.620, 2.693, 2.623, 2.666, and those cells' mean density is 4.188 g/cm³."]}, "run_times": ["melt and quench on a learned NEP in LAMMPS, and an anneal on PET-MAD-S 1.6, 6 runs (100 atoms): 980 to 1,199 s each on 4 vCPUs (AMD EPYC, Intel Xeon).", "r²SCAN+rVV10 relaxation in VASP, 6 runs (100 atoms): 389 to 2,600 s each on 16 vCPUs (AMD EPYC, Intel Xeon).", "r²SCAN response to a field in VASP, 4 runs (100 atoms): 1,420 to 2,636 s each on 16 vCPUs (AMD EPYC, Intel Xeon).", "r²SCAN+rVV10 force constants in VASP, 4 runs (100 atoms): 351 to 512 s each on 16 vCPUs (AMD EPYC).", "r²SCAN+rVV10 elastic constants in VASP, 6 runs (100 atoms): 729 to 1,267 s each on 16 vCPUs (AMD EPYC).", "HSE06 levels in VASP, 4 runs (100 atoms): 146 to 219 s each on 16 vCPUs (AMD EPYC).", "r²SCAN optical spectrum in VASP, 4 runs (100 atoms): 452 to 950 s each on 16 vCPUs (AMD EPYC, Intel Xeon)."]}